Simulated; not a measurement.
{"material": "amorphous In₄₀Al₂₆Sn₂₁Zn₁₃ oxide", "family": "amorphous oxide semiconductors", "design": {"base": "In", "second": "Zn", "second_percent": 13, "third": "Al", "third_percent": 26, "fourth": "Sn", "fourth_percent": 21}, "nominal_atomic_percent": {"Al": 10.24, "In": 15.75, "O": 60.63, "Sn": 8.27, "Zn": 5.12}, "method": "One cell of this glass, which learned potentials quenched from the melt and DFT then relaxed. One cell's values scatter about the glass's. Springs kept the hot anions from pairing. So fast a quench leaves more disorder than a real glass has, and the composition may really crystallise or unmix. VASP then calculated the cells in r²SCAN+rVV10 at one k-point, without spin. A cell counts as relaxed if no force is over 0.15 eV/Å. A learned potential proposes how the ions follow a strain or a field, and directions in which it slides are pinned. That can leave one cell's modulus a fifth too high. The moduli are Voigt's averages, an upper bound. Neighbours are counted within 1.32 times the cation's usual distance to its three nearest anions, and their means are over the cations. The mean bond length averages each kind of bond's median. The formation energy is from the elements' crystals and molecules, whose runs had their own cutoff and k-meshes, with no correction. The electrons' responses are plain r²SCAN's. ε∞ is from our DFT code, by perturbation theory on a 3×3×3 mesh, with the cells as VASP had relaxed them. The ions' part of κ is VASP's, with Born charges from a finite field at one k-point. The spectrum is VASP's, of independent electrons on a 3×3×3 mesh, with the empty bands raised by HSE06's shift. Tauc's line is fitted where α is 30,000 to 200,000 per cm, and no gap is given where it ends well below the cells' lowest transitions. The index is at 633 nm, from our DFT code's ε∞, with that spectrum's dispersion.", "check_against_measurements": {"summary": "Against measurements on dense films and bulk glasses of oxides and oxynitrides, this method's mean error, and its root-mean-square error in a change, were: density 1% low and 5% (45 cases); Young's modulus 18% low and 21% (29 cases); index 1% high and 3% (34 cases); dielectric constant κ 3% low and 37% (76 cases); Tauc gap 13% low and 23% (31 cases, and 1 with no value). Over amorphous materials of all sorts, they were 1% high and 2% for 50 bond lengths, and 1% high and 13% for 53 coordination numbers. No formation energy or thermal conductivity was compared. Those cases had ε∞ from VASP's finite field at one k-point, so the index and κ with our DFT code's ε∞ haven't been compared with measurements.", "properties": {"density": {"bar": "met", "least_change_taken_as_resolved": "12%"}, "Young's modulus": {"bar": "missed, with an error in a change of 21% (23% among films), against a bar of 11% and 64% for predicting no change", "least_change_taken_as_resolved": "26%"}, "refractive index": {"bar": "missed, with an error in a change of 4.1% among films, against a bar of 3.5% and 19% for predicting no change", "least_change_taken_as_resolved": "7%"}, "dielectric constant κ": {"bar": "missed, with an error in a change of 37% (45% among films), against a bar of 15% and 90% for predicting no change", "least_change_taken_as_resolved": "57%"}, "mean bond length": {"bar": "missed, with an error in a change of 2.7% among films, against a bar of 2% and 22% for predicting no change", "least_change_taken_as_resolved": "4%"}, "mean coordination number": {"bar": "missed, with an error in a change of 13% (15% among films), against a bar of 10% and 69% for predicting no change", "least_change_taken_as_resolved": "17%"}}}, "atoms_in_the_cell": {"Al": 10, "In": 16, "O": 60, "Sn": 8, "Zn": 5}, "density_g_per_cm3": 5.822, "youngs_modulus_gpa": 107.039, "mean_coordination": 5.154, "mean_bond_length_angstrom": 2.035, "formation_energy_ev_per_atom": -2.114, "static_dielectric_constant": 12.52, "refractive_index": 2.011, "bulk_modulus_gpa": 113.72, "shear_modulus_gpa": 39.847, "electronic_dielectric_constant": 3.883, "hse06_gap_between_levels_at_gamma_ev": 2.826, "failures": [], "structure_from_the_learned_potential": {"cubic_cell_side_angstrom": 10.749, "positions_angstrom": {"Al": [[2.07, 3.845, 4.731], [8.293, 10.199, 2.942], [8.449, 5.596, 9.717], [7.226, 7.514, 3.525], [4.015, 0.845, 8.293], [10.015, 2.865, 8.438], [4.484, 4.221, 6.432], [6.559, 4.062, 1.259], [6.113, 6.92, 7.682], [3.979, 9.242, 10.467]], "In": [[1.637, 1.141, 10.129], [8.989, 1.027, 5.688], [7.275, 4.675, 5.545], [2.123, 4.113, 8.93], [5.714, 9.593, 6.077], [4.697, 5.536, 3.328], [6.563, 0.988, 10.449], [4.056, 2.551, 2.009], [9.705, 3.95, 3.645], [1.613, 6.757, 3.818], [9.685, 8.524, 4.971], [1.346, 4.121, 1.386], [2.73, 10.04, 5.236], [5.037, 9.978, 2.609], [3.804, 6.507, 0.454], [8.659, 8.467, 8.041]], "O": [[10.581, 8.916, 9.077], [7.856, 9.55, 9.702], [9.257, 4.977, 5.364], [9.831, 7.302, 6.654], [3.183, 6.733, 2.497], [9.635, 0.193, 3.827], [5.176, 7.828, 10.284], [5.574, 10.104, 0.451], [1.303, 6.278, 8.023], [3.611, 4.979, 7.828], [4.489, 1.144, 3.464], [8.195, 3.964, 2.106], [5.243, 5.262, 1.239], [7.714, 4.114, 10.439], [10.603, 2.708, 2.076], [0.526, 0.012, 0.749], [7.466, 6.803, 8.869], [2.792, 2.141, 8.487], [8.744, 9.186, 1.515], [9.259, 4.699, 8.309], [6.931, 0.511, 2.724], [8.905, 6.969, 3.413], [6.467, 6.137, 4.242], [0.64, 3.577, 7.464], [4.076, 10.74, 6.773], [4.543, 7.722, 7.415], [1.21, 0.286, 6.231], [1.936, 0.084, 3.389], [5.806, 3.098, 5.868], [7.738, 9.071, 4.237], [2.082, 5.384, 10.59], [8.552, 1.203, 0.125], [3.863, 5.497, 5.268], [5.675, 1.317, 8.623], [0.437, 8.44, 3.472], [2.109, 7.98, 5.586], [7.909, 6.642, 0.692], [2.759, 7.95, 9.947], [8.693, 2.183, 7.424], [6.819, 0.635, 5.712], [2.738, 3.978, 3.065], [3.143, 3.083, 5.863], [5.728, 2.562, 0.722], [6.986, 8.207, 6.797], [0.59, 2.841, 4.624], [0.662, 7.921, 0.982], [0.179, 5.513, 2.496], [3.329, 10.623, 9.592], [9.401, 9.927, 6.59], [2.555, 2.597, 0.577], [3.322, 9.408, 1.407], [5.709, 3.597, 3.091], [4.505, 9.187, 4.453], [10.702, 3.323, 10.141], [6.176, 8.158, 2.255], [8.127, 2.701, 4.566], [5.999, 5.289, 7.035], [10.061, 6.24, 10.366], [1.27, 5.367, 5.364], [0.038, 1.167, 8.777]], "Sn": [[1.423, 9.509, 2.001], [3.014, 6.672, 6.78], [6.932, 8.382, 0.355], [0.908, 7.32, 9.764], [9.176, 2.974, 0.649], [10.498, 5.424, 6.852], [9.698, 7.018, 1.602], [6.275, 1.902, 4.13]], "Zn": [[0.255, 10.305, 7.71], [1.75, 2.026, 6.714], [9.578, 10.226, 10.601], [6.77, 2.008, 7.26], [0.474, 1.305, 3.44]]}}, "structure_relaxed_by_dft": {"cubic_cell_side_angstrom": 10.74, "positions_angstrom": {"Al": [[2.05, 3.835, 4.724], [8.29, 10.185, 2.932], [8.434, 5.584, 9.713], [7.219, 7.507, 3.535], [4.024, 0.844, 8.269], [10.005, 2.883, 8.434], [4.468, 4.224, 6.429], [6.548, 4.054, 1.246], [6.102, 6.922, 7.699], [3.979, 9.231, 10.446]], "In": [[1.649, 1.135, 10.116], [8.996, 1.043, 5.685], [7.273, 4.68, 5.577], [2.142, 4.097, 8.943], [5.732, 9.587, 6.054], [4.699, 5.528, 3.332], [6.567, 0.96, 10.449], [4.048, 2.547, 2.008], [9.686, 3.946, 3.646], [1.608, 6.751, 3.82], [9.692, 8.555, 4.971], [1.334, 4.121, 1.382], [2.736, 10.036, 5.22], [5.042, 9.963, 2.596], [3.79, 6.507, 0.457], [8.657, 8.472, 8.034]], "O": [[10.578, 8.922, 9.073], [7.843, 9.542, 9.698], [9.253, 4.96, 5.373], [9.819, 7.305, 6.642], [3.176, 6.719, 2.495], [9.634, 0.172, 3.828], [5.167, 7.803, 10.248], [5.564, 10.072, 0.446], [1.298, 6.302, 8.011], [3.6, 4.982, 7.828], [4.486, 1.133, 3.465], [8.182, 3.972, 2.102], [5.222, 5.245, 1.226], [7.701, 4.091, 10.42], [10.594, 2.7, 2.082], [0.54, 0.012, 0.743], [7.449, 6.812, 8.892], [2.801, 2.138, 8.47], [8.746, 9.155, 1.514], [9.241, 4.709, 8.293], [6.936, 0.515, 2.705], [8.906, 6.976, 3.424], [6.465, 6.131, 4.26], [0.646, 3.592, 7.473], [4.085, 10.733, 6.748], [4.541, 7.737, 7.416], [1.199, 0.283, 6.203], [1.957, 0.091, 3.37], [5.796, 3.107, 5.865], [7.719, 9.072, 4.236], [2.068, 5.392, 10.583], [8.558, 1.182, 0.137], [3.858, 5.512, 5.267], [5.682, 1.302, 8.622], [0.453, 8.447, 3.477], [2.103, 7.987, 5.586], [7.896, 6.596, 0.702], [2.752, 7.953, 9.925], [8.688, 2.19, 7.423], [6.822, 0.638, 5.702], [2.718, 3.966, 3.061], [3.133, 3.088, 5.854], [5.725, 2.539, 0.722], [6.986, 8.192, 6.797], [0.569, 2.829, 4.641], [0.656, 7.91, 0.986], [0.165, 5.509, 2.49], [3.338, 10.615, 9.572], [9.383, 9.935, 6.591], [2.554, 2.609, 0.559], [3.326, 9.377, 1.399], [5.7, 3.591, 3.083], [4.511, 9.172, 4.44], [10.676, 3.343, 10.14], [6.176, 8.128, 2.244], [8.131, 2.692, 4.553], [5.985, 5.289, 7.055], [10.04, 6.247, 10.349], [1.26, 5.358, 5.352], [0.049, 1.186, 8.769]], "Sn": [[1.432, 9.497, 1.993], [3.012, 6.686, 6.788], [6.924, 8.336, 0.334], [0.906, 7.314, 9.761], [9.163, 2.959, 0.658], [10.496, 5.431, 6.848], [9.681, 7.013, 1.605], [6.271, 1.902, 4.127]], "Zn": [[0.26, 10.308, 7.702], [1.731, 2.026, 6.703], [9.582, 10.205, 10.588], [6.765, 2.01, 7.258], [0.484, 1.297, 3.44]]}}, "run_times": ["r²SCAN response to a field in our DFT code, 4 runs (99 to 102 atoms): 27 to 32 s each on one H100."]}